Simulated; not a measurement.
{"formula": "Fr2Li2HfPo4", "space_group": "C222", "property": "relaxed structure and formation energy", "method": {"name": "r²SCAN+rVV10", "program": "our DFT code", "known_error": "On compounds with a large volume per atom in our tests, it missed measured formation enthalpies by 0.06 eV per atom and volumes by 1.7% on average."}, "notes": ["A learned potential took the relaxation's first steps, and DFT finished it. No distortion of lower symmetry was looked for, except any that an order of spins or orbitals brings, so the crystal may be unstable against one.", "The values with spin–orbit coupling rest on a further run, with no atom moved. All the others leave it out. In our tests on six compounds, our DFT code and VASP differed by 0.01 eV per atom on average in the coupling's effect on the formation energy.", "The hull is built from a list of measured and predicted phases of these elements, in the same method. Most of those were relaxed by a learned potential and then loosely by DFT, which in a few left the potential's cell as it was.", "The density takes Po's mass number as 209.", "A label such as Li1 counts that element's sites, in the structure's order.", "Our list of phases has no other structure of this formula, so none was compared.", "Nearly all the compounds of Fr and Po from which the hull is built are copies of like elements' compounds, so a missing competing phase is likelier than usual.", "Polonium and francium have no stable isotopes, so this crystal is radioactive.", "Without spin–orbit coupling, the gap in r²SCAN+rVV10 of a compound of Pb, Bi or Po can be far wider than the real one, as it is in PbTe and Bi₂Te₃.", "With spin–orbit coupling a gap in r²SCAN+rVV10 is usually too narrow, so it needn't be nearer the real one than the gap without."], "structure": {"cell": {"a": 6.872, "b": 15.314, "c": 6.866}, "sites": [["Fr", "4k", 0.25, 0.25, 0.2619], ["Li", "2a", 0, 0, 0], ["Li", "2c", 0.5, 0, 0.5], ["Hf", "2b", 0, 0.5, 0], ["Po", "8l", 0.2406, 0.3982, 0.7613]], "relaxed_in": "r²SCAN+rVV10", "before_relaxation": {"source": "a guess, made by putting other elements into another crystal's structure, with its cell estimated from like compounds, by learned potentials and a fit to DFT's volumes", "space_group": "C222", "cell": {"a": 6.949, "b": 15.422, "c": 6.935}, "sites": [["Fr", "4k", 0.25, 0.25, 0.2569], ["Li", "2a", 0, 0, 0], ["Li", "2c", 0.5, 0, 0.5], ["Hf", "2b", 0, 0.5, 0], ["Po", "8l", 0.2395, 0.3975, 0.7613]]}}, "values": {"formation_energy_eV_per_atom": -0.969, "energy_above_hull_meV_per_atom": 0, "band_gap_eV": 1.9, "gap_is_direct": false, "least_direct_gap_eV": 1.97, "density_g_per_cm3": 6.78, "volume_Å3_per_atom": 40.15, "magnetic_order": "none", "formation_energy_with_spin_orbit_eV_per_atom": -0.897, "band_gap_with_spin_orbit_eV": 1.67, "least_direct_gap_with_spin_orbit_eV": 1.76, "dimensions_of_bonding": 3, "is_polar": false, "nearest_neighbours_Å": {"Hf–Po": 2.8, "Li–Po": 2.88, "Fr–Po": 4.07}, "neighbours": {"Fr": "8 Po at 4.07 to 4.17 Å, 4 Li (2 at 4.50 and 2 at 4.57 Å), 2 Hf at 4.57 Å and 2 Fr at 4.74 Å", "Li1": "4 Po at 2.88 Å, 2 Hf at 3.44 Å and 4 Fr at 4.57 Å", "Li2": "4 Po at 2.90 Å, 2 Hf at 3.43 Å and 4 Fr at 4.50 Å", "Hf": "4 Po at 2.80 Å and 4 Li (2 at 3.43 and 2 at 3.44 Å)", "Po": "1 Hf at 2.80 Å, 2 Li at 2.88 and 2.90 Å and 4 Fr at 4.07 to 4.17 Å"}, "lowest_mixture_of_other_formulas": [{"formula": "Fr2HfPo3", "space_group": "Cmcm", "share_of_atoms": 0.667, "formation_energy_eV_per_atom": -0.921, "structure_is_by_analogy": true}, {"formula": "Li2Po", "space_group": "Fm-3m", "share_of_atoms": 0.333, "formation_energy_eV_per_atom": -0.981, "structure_is_by_analogy": true}], "energy_above_that_mixture_meV_per_atom": -28}, "notes_on_the_results": {"notes": ["The formation energy is relative to bcc Fr (a calculated form, as the solid has never been made), bcc Li, hcp Hf and simple cubic Po.", "The relaxed crystal is itself among the listed phases, one built by analogy with a form of Cs₂Li₂HfTe₄.", "No moments survive from a start with parallel spins.", "The band gap is indirect, from the zone-boundary point k = (0, 0, 0.5) to the zone-boundary point k = (0, 1, 0). The least direct gap lies at the zone-boundary point k = (0, 0, 0.5). Here k is in the reciprocal axes of the conventional cell."]}, "run_times": {"relaxation_and_ground_state": ["The learned potential PET-MAD, first guess at the structure, which DFT may not use (9 atoms): 9 s on 4 vCPUs (AMD EPYC).", "Our DFT code, r²SCAN+rVV10 single point, 2 runs (9 atoms): 60 s (16 k-points) and 2.2 min (36 k-points, spin-polarised) on 4 vCPUs (Intel Xeon).", "Our DFT code, r²SCAN+rVV10 relaxation (9 atoms, 36 k-points, 20 steps): 17 min on 4 vCPUs (Intel Xeon).", "Our DFT code, r²SCAN+rVV10 relaxation (9 atoms, 120 k-points, 2 steps): 49 s on 16 vCPUs (Intel Xeon).", "Our DFT code, r²SCAN+rVV10 single point with band energies (9 atoms, 36 k-points, bands at 52 k-points): 40 s on 16 vCPUs (Intel Xeon).", "Our DFT code, r²SCAN+rVV10 single point with band energies (9 atoms, 36 k-points, bands at 15 k-points): 2.0 min on 4 vCPUs (Intel Xeon).", "Our DFT code, r²SCAN+rVV10+SOC single point with band energies, 2 runs (9 atoms, 16 k-points): 83 s (bands at 11 k-points) and 7.0 min (with a search for the band edges over many further k-points) on 16 vCPUs (Intel Xeon).", "Together these used 4.1 vCPU-hours."]}}